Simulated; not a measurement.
{"formula": "SnB2S4", "space_group": "Cccm", "property": "Seebeck coefficient against doping and temperature", "of": {"carriers": "electrons"}, "method": {"name": "Boltzmann equation at a constant relaxation time, on HSE06's bands with spin–orbit coupling, as our own script fitted them to its levels and r²SCAN's", "program": "The DFT code and BoltzTraP2 26.3.1", "known_error": "In our only tests with gaps over 1 eV in r²SCAN, on three oxides and TiCoSb, whose gaps reach 2.2 eV, it fell short of all 14 measured coefficients, typically by a third. Our checks add no k-points between the lines that a note describes, so a value can occasionally be off by several times what they show, above all where many bands cross near an edge, as in a supercell."}, "notes": ["Each mass is that of one parabolic band with as many electrons and the same conductivity or Seebeck coefficient.", "The values without an axis are for grains of all orientations side by side.", "While one sign of carrier conducts, the coefficient depends on how the relaxation time changes with energy, and not on its length. The second set of values has scattering in proportion to the density of states, which in doped crystals missed measurements by more, nearly always falling short, and sometimes had the wrong sign.", "The highest power factor is sought among the dopings of 10¹⁷ to 10²¹ per cm³ that give the coefficient the carriers' own sign, and leave the Fermi level within 0.5 eV of the gap.", "Doping only moves the Fermi level in the static crystal's bands, which is crude at 10²¹ per cm³. Phonon drag and polarons are left out, and whether the crystal can be so doped or so heated isn't calculated.", "The remaining notes are on the crystal's structure and ground state.", "The gap in r²SCAN is typically 20 to 30% too narrow, by our tests."], "structure": {"cell": {"a": 5.167, "b": 10.068, "c": 10.076}, "sites": [["Sn", "4a", 0, 0, 0.25], ["B", "8l", 0.0004, 0.2542, 0], ["S", "8k", 0.25, 0.25, 0.1428], ["S", "8l", 0.2439, 0.8923, 0]], "relaxed_in": "r²SCAN", "starting_structure": "a calculated one, made by putting other elements into a structure from the Materials Project or the Crystallography Open Database and relaxing it with the learned potential PET-OMat"}, "values": {"net_doping_per_cm3": [1e+18, 1e+19, 1e+20, 1e+21], "seebeck_coefficient_microvolt_per_K": {"300 K": [-556, -360, -184, -74], "600 K": [-678, -480, -288, -123], "900 K": [-735, -537, -341, -157]}, "seebeck_coefficient_with_scattering_by_density_of_states_microvolt_per_K": {"300 K": [-481, -285, -106, -32], "600 K": [-588, -390, -200, -70], "900 K": [-658, -460, -266, -106]}, "seebeck_coefficient_by_axis_microvolt_per_K": {"a": {"300 K": [-544, -348, -168, -53], "600 K": [-657, -459, -268, -116], "900 K": [-729, -530, -336, -166]}, "b": {"300 K": [-531, -335, -154, -51], "600 K": [-644, -446, -256, -112], "900 K": [-715, -517, -323, -155]}, "c": {"300 K": [-572, -377, -202, -84], "600 K": [-695, -497, -304, -127], "900 K": [-742, -543, -346, -154]}}, "conductivity_over_relaxation_time_1e18_per_ohm_m_s": {"300 K": [0.03, 0.3, 2.8, 20], "600 K": [0.023, 0.23, 2.3, 18], "900 K": [0.019, 0.19, 1.9, 16]}, "conductivity_over_relaxation_time_by_axis_1e18_per_ohm_m_s": {"a": {"300 K": [0.026, 0.26, 2.4, 13], "600 K": [0.018, 0.18, 1.7, 12], "900 K": [0.014, 0.14, 1.3, 11]}, "b": {"300 K": [0.018, 0.17, 1.5, 6.7], "600 K": [0.011, 0.11, 0.98, 6.3], "900 K": [0.0077, 0.077, 0.74, 5.8]}, "c": {"300 K": [0.046, 0.46, 4.6, 42], "600 K": [0.042, 0.42, 4.1, 37], "900 K": [0.037, 0.37, 3.6, 33]}}, "fermi_level_above_the_conduction_band_bottom_eV": {"300 K": [-0.1, -0.04, 0.04, 0.15], "600 K": [-0.27, -0.15, -0.03, 0.14], "900 K": [-0.47, -0.29, -0.11, 0.1]}, "conductivity_mass_in_electron_masses": {"300 K": [0.94, 0.94, 1.0, 1.4], "600 K": [1.2, 1.2, 1.2, 1.5], "900 K": [1.5, 1.5, 1.5, 1.7]}, "seebeck_mass_in_electron_masses": {"300 K": [1.6, 1.6, 1.8, 2.6], "600 K": [2.1, 2.1, 2.1, 2.3], "900 K": [2.2, 2.2, 2.2, 2.2]}, "highest_power_factor_over_relaxation_time_1e10_W_per_m_K2_s": {"300 K": 13, "600 K": 29, "900 K": 41}, "doping_at_that_power_factor_per_cm3": {"300 K": 5e+20, "600 K": 6e+20, "900 K": 8e+20}, "seebeck_coefficient_at_that_power_factor_microvolt_per_K": {"300 K": -101, "600 K": -153, "900 K": -171}, "gap_of_these_bands_eV": 2.32}, "ground_state": {"method": "r²SCAN", "program": "dft", "energy_above_hull_meV_per_atom": 47, "magnetic_order": "none"}, "notes_on_the_results": {"notes": ["The bands are r²SCAN's, corrected by a fit to HSE06's own levels at 41 k-points. Near the edges the fit misses a point that is left out of it by about 4 meV, on average.", "The bands have a gap of 2.32 eV, against a gap of 1.85 eV in r²SCAN with spin–orbit coupling.", "Within 0.3 eV of their bottom, the conduction bands have minima at a point near k = (0.24, 1, 0) (2 valleys) and at a point near k = (0.35, 0.99, 0) (2 valleys, 0.29 eV higher). Here k is in the reciprocal axes of the conventional cell. Valleys with a barrier of under 15 meV between them count as one. Where two bands cross, the interpolation can make the crossing look like a valley.", "The sums count the calculated bands' states within 1.2 eV of the band edges, with BoltzTraP2's limit on the Fermi function's argument (fd._FD_XMAX) set to 60. For the second set, our script finds the mean squared velocity at each energy in bins of 0.005 meV, on up to eight randomly shifted k-meshes.", "BoltzTraP2 interpolated the bands from 863 k-points that symmetry leaves distinct, and misses further points near the edges by about 1 meV. The crystal's lattice planes lie up to 10.1 Å apart, so each k-point near a band edge was put on a line of 12 across the zone, at right angles to those planes. As a check, the sums were repeated with lines of half as many, and with a Fourier series that is smoother from one line to the next, each time with other random shifts. That changes the given tables of Seebeck coefficients and conductivities by 1% or less, with a coefficient's size taken as at least 86 μV/K and at most 500.", "The remaining notes are on the crystal's structure and ground state.", "Another structure of this formula, one built by analogy with a form of SrB₂S₄, in space group P2_1/c, lies 27 meV per atom below the crystal."]}, "run_times": {"this_property": ["r²SCAN+SOC single point with band energies, 7 runs (14 atoms, 48 k-points): from 7 s (bands at 9 k-points) to 45 s (bands at 147 k-points) on 16 vCPUs (AMD EPYC), summing to 2.3 min.", "Gaussian-process model of a hybrid's correction to the bands, 3 runs: 1 to 2 s each on 4 vCPUs (Intel Xeon), summing to 4 s.", "HSE06+SOC single point with band energies, 2 runs (14 atoms, 24 k-points, light settings): 69 s (bands at 18 k-points) and 70 s (bands at 12 k-points) on 16 vCPUs (AMD EPYC).", "r²SCAN+SOC single point with band energies, 4 runs (14 atoms, 48 k-points): from 70 s (bands at 131 k-points) to 5.3 min (bands at 132 k-points) on 16 vCPUs (Intel Xeon), summing to 11 min.", "BoltzTraP2, band interpolation and Boltzmann transport, 3 runs (14 atoms, 10 bands): from 13 s to 14 s (both of those: 863 irreducible k-points) on 4 vCPUs (AMD EPYC), summing to 40 s.", "BoltzTraP2, band interpolation and search for valleys (14 atoms, 10 bands, 342 irreducible k-points): 4 s on 4 vCPUs (AMD EPYC).", "Together these used 4.2 vCPU-hours."]}}